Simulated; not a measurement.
{"fragment": "RuF3", "formula": "RuF3", "covered_by": "Al*, 10 in the cell, or 9.3 a nm²", "face": "RuAl(100)", "about": "Part of a network of reactions for the thermal atomic layer deposition of RuAl on itself. The slab was cut from the crystal at rev-vdW-DF2's lattice (a = 2.993 Å), and is 8.8 Å thick, with its lowest 57% of atoms held and Al outermost. In rev-vdW-DF2 it had the lowest surface energy of 8 endings of 5 low-index faces that aren't polar, each in its smallest cell, at chemical potentials midway between those of the film's equilibria with its two neighbouring solids. In rev-vdW-DF2's tests of this slab with Cl, CO and an adatom, a finer k-mesh than the energies' moved an energy of adsorption by up to 0.02 eV (0.9%), a wider cell (where the site was the same) by 0.02 eV (0.9%), and more held layers by 0.02 eV (1.2%), where the percentages are of those energies' mean size.", "method": "Plane-wave PAW DFT in our DFT code. rev-vdW-DF2 made the structures and vibrations, from starts that learned potentials proposed, and r²SCAN+rVV10, optB88-vdW and RPBE are single points on those structures. optB88-vdW is close kin to rev-vdW-DF2, so their agreement shows little. RPBE has no dispersion, so it binds large fragments too weakly, to the slab and to each other. A star marks what is adsorbed. Energies are electronic, with no zero-point energy unless they say so. PET-MAD ran with D3 dispersion. The slab is Al48Ru36, with its lowest 48 atoms held, in a cell of 1.07 nm² by 25 Å, with a dipole correction. Its k-mesh is 2×2 shifted for structures and 3×3 for energies, which are extrapolated from a Gaussian smearing of 0.2 eV. Each energy had a search for lower electronic states. rev-vdW-DF2's also tested for a magnet, and the other methods have spin only where it found one. In a bond or a structure the slab's atoms are marked (s) and the layer's (l), and z is from the slab's highest atom under the layer alone. Atoms count as bonded within 1.22 times the sum of their covalent radii plus 0.1 Å, and hollows of different stacking aren't told apart. Wavenumbers are with the slab held still, so by the reduced mass the stretch of a bond to one of its atoms is too low, by up to about half where that atom is much the lighter. The layer is held still too, so the stretch of a heavy atom's bond to one of its light atoms can be several times too low. The layer serves as the surface. Its atoms stay near their places in the lowest arrangement found in which all touch the slab, and none of the slab's moves by over about 1.8 Å. Each energy is taken against that layer alone. Whatever the equation names is added to the whole layer. Whether such a layer would form, or last at a process's temperature, isn't tested here.", "the_layer_alone_in_rev-vdW-DF2": {"copies_by_their_bonds": {"Al to 4 Al": 10}, "contacts_of_bonding_length_between_copies": {"Al–Al": 17}}, "known_errors": ["Against 9 binding energies of H, O and small molecules on Ru, Rh and Ir, derived from measurements, the mean absolute error was 0.33 eV (29% of the mean size) in rev-vdW-DF2, 0.49 (43%) in r²SCAN+rVV10, 0.33 (29%) in optB88-vdW and 0.29 (25%) in RPBE. In rev-vdW-DF2, all of them were too strong. RPBE's error is mostly that of NH₃ and two alkanes, which it binds too weakly or not at all. In rev-vdW-DF2, 7 differences between them of over 0.2 eV (0.61 on average) were 25% off, and 100% had the right sign. So rev-vdW-DF2 missed our pass mark (0.2 eV and 25%, with differences under 50% off and 85% right in sign). Trends between faces are barely tested. No measured case had a halogen, a precursor or a large ligand, or was on Mo or a compound.", "In all 26 whole reactions that were checked against tabulated enthalpies (of metal halides, carbonyls and RuO₄), all four methods put the way from the gaseous precursor to the film too far uphill, by a mean 1.6 to 1.9 eV a molecule (47% to 57% of the mean size). Their spread doesn't show this error, and how it's shared among the steps is unknown.", "That check is of clean faces. Among spectators only two values were checked, water's binding among O on Ru and CO's barrier to burning among O on Rh (with 0.44 of a layer, against the measured 0.5), and the mean absolute error was 0.18 eV (20% of the mean size) in rev-vdW-DF2, 0.33 (37%) in r²SCAN+rVV10, 0.18 (21%) in optB88-vdW and 0.27 (30%) in RPBE. These are too few for a pass.", "A lower arrangement may exist. A fragment that is no step's reactant has seldom had such a start.", "Of 161 random states and tops on covered faces, a search twice as long from another seed found one lower by over 0.1 eV for 29 (18%), by 1.12 eV at most, and only a higher one for 25. It found one for 1 of the 2 that had none.", "In 14 random cases with no spin in the narrower cells, VASP's r²SCAN+rVV10 gave the saddles' heights over their two ends within 0.008 eV of this program's on average (1.0% of their mean size), and 0.04 eV at worst."], "search": "The learned potential PET-MAD relaxed 112 starts, and then 64 changes to the lowest. Another learned potential relaxed the lowest again, with more starts. DFT relaxed 4 of the proposed structures.", "reaction": "RuF3(g) → RuF3*", "its_energy_eV": {"covered": {"rev-vdW-DF2": -7.46, "r²SCAN+rVV10": -7.7, "optB88-vdW": -7.56, "RPBE": -6.23, "range": "1.47 eV, 20% of their mean size (0.24 eV without RPBE)", "signs": "agree"}}, "in_rev-vdW-DF2": {"bonded": "Ru to 5 Al; F to 1 Al (×3)", "bonds_to_the_slab_Å": {"Ru1–Al(l)": [2.47, 2.59, 2.61, 2.62], "Ru1–Al(s)": [2.6], "F2–Al(l)": [1.77], "F3–Al(l)": [1.73], "F4–Al(l)": [1.77]}, "own_bonds_Å": {"Ru1–F2": 2.13, "Ru1–F4": 2.13}, "bader_charge_e": -3.84, "bader_charges_e": {"Ru1": -1.32, "F2": -0.83, "F3": -0.87, "F4": -0.83}, "work_function_eV": {"the_layer_alone": 4.19, "with_it": 4.61}, "structure_Å": "Ru1 0.00 0.00 2.82; F2 2.09 -0.19 3.15; F3 0.20 -2.36 3.78; F4 -2.09 0.12 3.21; Al(s) 0.01 -0.11 0.22; Al(l) -0.36 2.21 1.78; Al(l) 2.22 0.72 1.64; Al(l) 0.39 -2.45 2.07; Al(l) -2.23 -0.79 1.70"}, "notes": ["So that value says nothing of the layer's effect, and isn't given."], "doubts": ["Some of these results are doubtful; see the notes after them."], "notes_on_the_results": {"doubts": ["In rev-vdW-DF2 2 of 4 starts of RuF3* didn't stay as they were. The lowest of those became RuF2* + F*, 0.97 eV below the given state, which may be short-lived."]}, "run_times": ["a search for a fragment's layers with the learned potential PET-MAD (108 atoms): 731 s on 16 vCPUs (AMD EPYC).", "anneals by molecular dynamics, and relaxations with a learned potential, and not DFT (94 atoms): 96 s on one shared H100.", "relaxations with a learned potential, and not DFT, 2 runs (94 to 98 atoms): 1 to 33 s each on one shared H100.", "rev-vdW-DF2 relaxation of a slab in our DFT code, 9 runs (94 to 98 atoms): 45 to 339 s each on 16 vCPUs (AMD EPYC, Intel Xeon).", "rev-vdW-DF2 single point on a slab in our DFT code, with a search for lower electronic states, 3 runs (94 to 98 atoms): 20 to 609 s each on 16 vCPUs (AMD EPYC, Intel Xeon).", "a search for a fragment's poses with the learned potential PET-MAD (98 atoms): 889 s on 16 vCPUs (AMD EPYC).", "r²SCAN+rVV10 single point on a slab in our DFT code, with a search for lower electronic states, 2 runs (94 to 98 atoms): 155 to 411 s each on 16 vCPUs (AMD EPYC, Intel Xeon).", "optB88-vdW single point on a slab in our DFT code, with a search for lower electronic states, 2 runs (94 to 98 atoms): 47 to 80 s each on 16 vCPUs (AMD EPYC, Intel Xeon).", "RPBE single point on a slab in our DFT code, with a search for lower electronic states, 2 runs (94 to 98 atoms): 28 to 35 s each on 16 vCPUs (AMD EPYC).", "rev-vdW-DF2 force constants of an adsorbate by finite differences in our DFT code (98 atoms): 299 s on 16 vCPUs (AMD EPYC)."]}